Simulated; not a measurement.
{"formula": "NaSrRhH6", "space_group": "F-43m", "property": "elastic stiffness", "method": {"name": "r²SCAN, from the stresses under strains of about 1% with the atoms relaxed, at 0 K", "program": "dft", "known_error": "In our tests of r²SCAN on semiconductors and insulators without moments, the bulk modulus was typically 6% from the measured one (167 crystals), and the shear modulus 4%, mostly too high (57)."}, "notes": ["The constants are the independent ones, in Voigt's notation.", "The first three moduli are a polycrystal's, as Hill's means of Reuss's and Voigt's bounds, and they give the sound speeds and the Debye temperature. The hydrostatic bulk modulus is a single crystal's, in the limit of zero pressure. The minimum conductivity is Cahill's estimate of what vibrations alone would carry in the same solid fully disordered, at high temperature, and isn't the crystal's.", "An elastically stable crystal can still have unstable vibrations.", "The remaining notes are on the crystal's structure and ground state.", "The gap in r²SCAN is typically 20 to 30% too narrow, by our tests."], "structure": {"cell": {"a": 7.435}, "sites": [["Na", "4a", 0, 0, 0], ["Sr", "4b", 0.5, 0.5, 0.5], ["Rh", "4c", 0.25, 0.25, 0.25], ["H", "24g", 0.0272, 0.25, 0.25]], "relaxed_in": "r²SCAN", "starting_structure": "a calculated one, made by putting other elements into a structure from the Materials Project or the Crystallography Open Database and relaxing it with the learned potential PET-OMat"}, "values": {"bulk_modulus_GPa": 39.8, "shear_modulus_GPa": 25.3, "young_modulus_GPa": 62.6, "poisson_ratio": 0.24, "elastically_stable": true, "elastic_constants_GPa": {"C11": 75.3, "C12": 22.1, "C44": 24.4}, "density_g_per_cm3": 3.55, "hydrostatic_bulk_modulus_GPa": 39.8, "bulk_modulus_bounds_GPa": [39.8, 39.8], "shear_modulus_bounds_GPa": [25.2, 25.3], "universal_anisotropy_index": 0.01, "bulk_over_shear_modulus": 1.58, "young_moduli_along_x_y_z_GPa": [65.3, 65.3, 65.3], "linear_compressibilities_along_x_y_z_per_TPa": [8.37, 8.37, 8.37], "longitudinal_sound_speed_km_per_s": 4.55, "transverse_sound_speed_km_per_s": 2.67, "mean_sound_speed_km_per_s": 2.96, "debye_temperature_K": 391, "minimum_lattice_thermal_conductivity_W_per_m_K": 1.1}, "ground_state": {"method": "r²SCAN", "program": "dft", "energy_above_hull_meV_per_atom": 0, "magnetic_order": "none"}, "run_times": {"this_property": ["r²SCAN relaxation in a fixed cell for the elastic constants, 3 runs (9 atoms, 6×6×6 k-mesh): from 7 s (3 steps) to 29 s (5 steps) on 4 vCPUs (Intel Xeon), summing to 64 s."]}}